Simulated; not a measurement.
{"formula": "Rb2AuCdO", "space_group": "P2_1/m", "property": "electric field gradients and quadrupole couplings", "method": {"name": "r²SCAN+rVV10", "program": "dft", "known_error": "These runs use's own PAW data, which differ from the ground state's."}, "notes": ["The gradients are for atoms at rest. Vzz is the tensor's principal value of largest size. A coupling is the size of eQVzz/h, for the isotope's tabulated quadrupole moment Q (Stone, IAEA, INDC(NDS)-0833, 2021). A site's number counts its element's sites in the structure's order.", "Spin–orbit coupling is left out, which can move the gradients at and beside Au. In our tests it moved some heavy elements' by next to nothing, and Bi's in Bi₂Se₃ by over half."], "caution": "Some of these results are doubtful; see the notes after them.", "structure": {"cell": {"a": 7.224, "b": 4.807, "c": 7.997, "beta": 102.47}, "sites": [["Rb", "2e", 0.0917, 0.25, 0.3648], ["Rb", "2e", 0.2129, 0.25, 0.9729], ["Au", "2e", 0.6085, 0.25, 0.3362], ["Cd", "2e", 0.5622, 0.25, 0.6863], ["O", "2e", 0.8496, 0.25, 0.8043]], "relaxed_in": "r²SCAN+rVV10", "starting_structure": "a calculated one from the Alexandria database"}, "values": {"sites": {"Rb1": {"Vzz_1e21_V_per_m2": -6.61, "asymmetry": 0.49, "isotope": "87Rb", "quadrupole_coupling_size_MHz": 21.3, "highest_NQR_line_MHz": 11.1}, "Rb2": {"Vzz_1e21_V_per_m2": -3.1, "asymmetry": 0.78, "isotope": "87Rb", "quadrupole_coupling_size_MHz": 10.0, "highest_NQR_line_MHz": 5.49}, "Au": {"Vzz_1e21_V_per_m2": -33.1, "asymmetry": 0.36, "Vzz_axis": "along b", "isotope": "197Au", "quadrupole_coupling_size_MHz": 438, "highest_NQR_line_MHz": 224}, "Cd": {"Vzz_1e21_V_per_m2": -21.3, "asymmetry": 0.64}, "O": {"Vzz_1e21_V_per_m2": 5.64, "asymmetry": 0.4, "isotope": "17O", "quadrupole_coupling_size_MHz": 3.49, "highest_NQR_line_MHz": 1.02}}}, "ground_state": {"method": "r²SCAN+rVV10", "program": "dft", "energy_above_hull_meV_per_atom": 78, "magnetic_order": "none"}, "notes_on_the_results": {"notes": ["By Löwdin's projections in the DFT code, Au's d orbitals hold 9.90 electrons, and dxy + dx²−y² − (dxz + dyz)/2 − dz² is +0.03, with z along the axis of Vzz. These counts move charge from anions to cations, so they compare only between sites with like neighbours, and to about 0.03 electron. A positive imbalance makes Vzz more positive, but uneven p orbitals, which aren't counted, often outweigh it.", "The gradient at Au is less sure than the known error says. Those of linear gold(I) were 11 to 38% too small, and those of square-planar gold(III) up to 1.9 mm/s off, most of all where the measured one is near zero.", "At Rb1, Rb2, Cd and O, a coarser mesh of k-points may change the gradient by up to a quarter, or by 0.04 × 10²¹ V/m² where it is small."]}, "run_times": {"this_property": ["r²SCAN+rVV10 single point with electric field gradients (10 atoms, 1,440 k-points): 2.6 min on 16 vCPUs (Intel Xeon).", "r²SCAN+rVV10 single point with electric field gradients on a coarser k-mesh as a check (10 atoms, 720 k-points): 76 s on 4 vCPUs (Intel Xeon).", "r²SCAN+rVV10 single point (10 atoms, 336 k-points): 31 s on 16 vCPUs (Intel Xeon).", "Together these used 55 vCPU-minutes."]}}